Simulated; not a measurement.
{"formula": "Sm2Mo2C3", "space_group": "C2/m", "property": "plasma frequency and Fermi velocity", "method": {"name": "r²SCAN", "program": "Our DFT code and BoltzTraP2 26.3.1", "known_error": "In our tests on 28 metals, its plasma frequencies missed the measured ones by 13% in the median and were mostly too high, most of all in the magnets Fe and FeSn, at 1.7 and 2.6 times the measured."}, "notes": ["BoltzTraP2 interpolated the bands from 1513 irreducible k-points. The sums over the Fermi surface are at 300 K, without spin–orbit coupling. The plasma frequency is Drude's, unscreened. All electrons are taken to have one mean free path λ, which isn't calculated. Correlations that make electrons heavier are left out.", "The remaining notes are on the crystal's structure and ground state.", "Sm is calculated as trivalent, with its 4f electrons held in the core, so their moment and levels are left out. Its PAW file is pslibrary's, regenerated with an added f projector that was set by agreement with VASP."], "caution": "The crystal's structure or ground state is in some doubt; see the notes after the results.", "structure": {"cell": {"a": 11.33, "b": 3.457, "c": 5.809, "beta": 106.23}, "sites": [["Sm", "4i", 0.3895, 0, 0.6761], ["Mo", "4i", 0.1528, 0, 0.8837], ["C", "2a", 0, 0, 0], ["C", "4i", 0.2764, 0, 0.233]], "relaxed_in": "r²SCAN", "starting_structure": "a calculated one from the Materials Project"}, "values": {"plasma_frequency_eV": 2.51, "rms_fermi_velocity_1e5_m_per_s": 2.96, "resistivity_times_mean_free_path_1e-16_ohm_m2": 25.2, "lowest_plasma_frequency_eV": 2.22, "highest_plasma_frequency_eV": 2.67, "resistivity_times_mean_free_path_along_best_axis_1e-16_ohm_m2": 22.6, "resistivity_times_mean_free_path_along_worst_axis_1e-16_ohm_m2": 30.4}, "ground_state": {"method": "r²SCAN", "program": "our DFT code", "energy_above_hull_meV_per_atom": 12, "magnetic_order_without_4f_moments": "none"}, "notes_on_the_results": {"notes": ["The plasma frequency is 2.67 eV along b, 2.61 at 15° from c and 2.22 at 15° from the normal to the bc plane, with a root mean square of 2.51. On their own k-mesh, these sums have 0.43 states per eV and atom at the Fermi level.", "The resistivity times λ is 22.6 × 10⁻¹⁶ Ω m² along b, 23.8 at 23° from [10−1] and 30.4 at 14° from [101], with a harmonic mean of 25.2.", "The remaining notes are on the crystal's structure and ground state.", "The crystal lies 12 meV per atom above another structure of this formula, one from OQMD in space group C2/m too but with its atoms arranged differently."]}, "run_times": {"this_property": ["Our DFT code, r²SCAN single point with band energies, 5 runs (7 atoms, 432 k-points): from 9 s (bands at 320 k-points) to 17 s (bands at 1,513 k-points) on 16 vCPUs (AMD EPYC), summing to 57 s.", "BoltzTraP2, band interpolation and Boltzmann transport, 3 runs (7 atoms, 4 bands): from 3 s (205 irreducible k-points) to 8 s (1,513 irreducible k-points) on 4 vCPUs (AMD EPYC), summing to 14 s.", "Together these used 16 vCPU-minutes."]}}